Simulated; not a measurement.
{"material": "amorphous La₉₀Ba₅Hf₅ oxide", "family": "amorphous high-κ oxides", "design": {"base": "La", "second": "Hf", "second_percent": 5, "third": "Ba", "third_percent": 5, "fourth": null, "fourth_percent": 0, "nitrogen": 0}, "nominal_atomic_percent": {"Ba": 2.0, "Hf": 2.0, "La": 36.0, "O": 60.0}, "method": "One cell of this glass, which learned potentials quenched from the melt and DFT then relaxed. One cell's values scatter about the glass's. Springs kept the hot anions from pairing. So fast a quench leaves more disorder than a real glass has, and the composition may really crystallise or unmix. VASP then calculated the cells in r²SCAN+rVV10 at one k-point, without spin. A cell counts as relaxed if no force is over 0.15 eV/Å. A learned potential proposes how the ions follow a strain or a field, and directions in which it slides are pinned. That can leave one cell's modulus a fifth too high. The moduli are Voigt's averages, an upper bound. Neighbours are counted within 1.32 times the cation's usual distance to its three nearest anions, and their means are over the cations. The mean bond length averages each kind of bond's median. The formation energy is from the elements' crystals and molecules, whose runs had their own cutoff and k-meshes, with no correction. The electrons' responses are plain r²SCAN's. The spectrum is of independent electrons on a finer mesh, with the empty bands raised by HSE06's shift. Tauc's line is fitted where α is 30,000 to 200,000 per cm, and no gap is given where it ends well below the cells' lowest transitions. The index is at 633 nm, from ε∞ in a finite field, with that spectrum's dispersion.", "check_against_measurements": {"summary": "Against measurements on dense films and bulk glasses of oxides and oxynitrides, this method's mean error, and its root-mean-square error in a change, were: density 1% low and 5% (45 cases); Young's modulus 18% low and 21% (29 cases); index 1% high and 3% (34 cases); dielectric constant κ 3% low and 37% (76 cases); Tauc gap 13% low and 23% (31 cases, and 1 with no value). Over amorphous materials of all sorts, they were 1% high and 2% for 50 bond lengths, and 1% high and 13% for 53 coordination numbers. No formation energy or thermal conductivity was compared.", "properties": {"density": {"bar": "met", "least_change_taken_as_resolved": "12%"}, "Young's modulus": {"bar": "missed, with an error in a change of 21% (23% among films), against a bar of 11% and 64% for predicting no change", "least_change_taken_as_resolved": "26%"}, "refractive index": {"bar": "missed, with an error in a change of 4.1% among films, against a bar of 3.5% and 19% for predicting no change", "least_change_taken_as_resolved": "7%"}, "dielectric constant κ": {"bar": "missed, with an error in a change of 37% (45% among films), against a bar of 15% and 90% for predicting no change", "least_change_taken_as_resolved": "57%"}, "Tauc gap": {"bar": "missed, with an error in a change of 23%, against a bar of 9% and 39% for predicting no change", "least_change_taken_as_resolved": "26%"}, "mean bond length": {"bar": "missed, with an error in a change of 2.7% among films, against a bar of 2% and 22% for predicting no change", "least_change_taken_as_resolved": "4%"}, "mean coordination number": {"bar": "missed, with an error in a change of 13% (15% among films), against a bar of 10% and 69% for predicting no change", "least_change_taken_as_resolved": "17%"}}}, "known_limit": "In the comparison with measurements, five of nine films with much La or Zr had a calculated κ of 1.6 to 1.8 times the measured one, though two of LaLuO₃ had a third too little. So a rise in κ that comes from adding either may not be real.", "atoms_in_the_cell": {"Ba": 2, "Hf": 2, "La": 36, "O": 60}, "density_g_per_cm3": 6.267, "youngs_modulus_gpa": 77.982, "mean_coordination": 6.0, "mean_bond_length_angstrom": 2.429, "formation_energy_ev_per_atom": -3.63, "static_dielectric_constant": 25.456, "refractive_index": 2.067, "tauc_gap_ev": 4.926, "bulk_modulus_gpa": 76.643, "shear_modulus_gpa": 29.307, "electronic_dielectric_constant": 4.141, "hse06_gap_between_levels_at_gamma_ev": 4.847, "failures": [], "structure_from_the_learned_potential": {"cubic_cell_side_angstrom": 12.037, "positions_angstrom": {"Ba": [[7.226, 6.34, 8.018], [8.467, 10.076, 8.254]], "Hf": [[5.353, 8.905, 10.944], [6.49, 0.321, 3.225]], "La": [[7.447, 11.695, 11.95], [0.45, 4.036, 11.871], [2.399, 11.212, 11.03], [1.631, 1.131, 2.07], [1.55, 4.059, 4.107], [8.298, 1.075, 5.918], [8.304, 4.022, 0.377], [5.357, 3.546, 2.939], [4.001, 9.728, 2.017], [10.324, 7.681, 5.981], [10.472, 5.829, 9.363], [3.982, 8.73, 7.889], [1.391, 7.671, 11.174], [4.454, 6.255, 5.1], [5.044, 3.192, 6.892], [0.406, 9.749, 8.581], [1.662, 5.538, 7.863], [4.595, 2.018, 11.945], [3.269, 11.734, 5.501], [0.228, 9.954, 1.951], [4.58, 5.101, 10.225], [2.998, 6.16, 1.675], [10.151, 1.706, 2.721], [11.004, 0.323, 11.192], [6.109, 9.366, 5.114], [11.879, 11.518, 5.53], [6.746, 7.069, 1.635], [7.917, 2.489, 9.368], [1.798, 1.888, 8.608], [10.768, 6.254, 1.947], [8.383, 4.811, 4.7], [5.161, 0.061, 8.687], [1.752, 8.388, 4.776], [9.058, 9.923, 3.489], [11.016, 3.206, 6.814], [9.519, 8.499, 11.479]], "O": [[6.87, 8.948, 2.899], [10.831, 9.993, 7.114], [3.485, 1.004, 10.088], [8.435, 8.744, 5.704], [1.851, 8.254, 1.667], [6.367, 4.908, 5.798], [5.004, 5.891, 2.825], [8.765, 6.392, 0.654], [7.162, 8.795, 11.773], [4.825, 10.62, 6.721], [0.702, 11.932, 9.459], [7.36, 11.312, 4.78], [0.205, 9.754, 11.335], [2.397, 5.471, 11.322], [1.899, 10.065, 6.724], [9.791, 6.518, 4.02], [5.632, 4.072, 0.037], [10.012, 12.006, 4.39], [5.959, 9.943, 9.292], [1.539, 11.159, 3.91], [11.393, 0.093, 1.47], [10.42, 3.873, 1.31], [11.501, 9.138, 4.324], [3.042, 9.19, 10.076], [6.335, 1.103, 10.522], [3.792, 3.879, 4.882], [3.938, 8.705, 4.192], [3.318, 2.822, 1.91], [6.147, 4.097, 8.799], [0.535, 7.367, 8.931], [0.563, 4.791, 6.032], [9.509, 1.678, 7.846], [4.761, 11.446, 3.559], [8.828, 4.517, 10.16], [5.13, 7.238, 9.673], [2.312, 11.128, 1.232], [10.223, 8.798, 1.652], [9.536, 2.825, 4.915], [5.605, 7.693, 6.637], [0.201, 2.129, 3.526], [3.296, 4.0, 8.437], [1.011, 1.781, 11.839], [11.451, 6.443, 11.546], [9.664, 5.491, 6.969], [3.623, 1.236, 7.195], [9.026, 1.604, 11.59], [0.101, 3.961, 8.999], [9.267, 10.778, 10.714], [2.304, 6.281, 3.926], [9.346, 7.884, 9.126], [0.918, 4.982, 1.875], [6.622, 1.443, 7.546], [2.761, 7.161, 6.622], [7.494, 4.547, 2.556], [6.585, 1.952, 4.349], [6.045, 1.374, 1.533], [0.593, 1.464, 6.645], [4.621, 7.787, 0.564], [8.155, 11.777, 2.173], [4.858, 10.66, 11.927]]}}, "structure_relaxed_by_dft": {"cubic_cell_side_angstrom": 12.043, "positions_angstrom": {"Ba": [[7.242, 6.343, 8.016], [8.441, 10.068, 8.225]], "Hf": [[5.328, 8.917, 10.955], [6.502, 0.312, 3.221]], "La": [[7.439, 11.686, 11.94], [0.464, 4.051, 11.871], [2.398, 11.228, 11.044], [1.638, 1.173, 2.045], [1.53, 4.104, 4.132], [8.302, 1.059, 5.913], [8.308, 3.992, 0.361], [5.378, 3.547, 2.964], [3.978, 9.736, 2.03], [10.349, 7.67, 5.999], [10.482, 5.838, 9.364], [3.989, 8.717, 7.897], [1.389, 7.688, 11.178], [4.441, 6.252, 5.106], [5.046, 3.177, 6.895], [0.36, 9.776, 8.598], [1.657, 5.539, 7.889], [4.611, 2.031, 11.957], [3.296, 11.709, 5.5], [0.228, 9.968, 1.952], [4.593, 5.098, 10.225], [2.993, 6.168, 1.679], [10.175, 1.725, 2.739], [10.998, 0.339, 11.199], [6.126, 9.354, 5.122], [11.895, 11.541, 5.538], [6.74, 7.052, 1.6], [7.922, 2.483, 9.362], [1.8, 1.895, 8.61], [10.746, 6.253, 1.93], [8.392, 4.824, 4.703], [5.161, 0.058, 8.7], [1.747, 8.415, 4.807], [9.081, 9.897, 3.492], [11.012, 3.22, 6.825], [9.503, 8.512, 11.477]], "O": [[6.905, 8.858, 2.941], [10.815, 10.043, 7.113], [3.479, 1.017, 10.096], [8.444, 8.706, 5.739], [1.859, 8.287, 1.676], [6.362, 4.887, 5.776], [5.004, 5.903, 2.834], [8.756, 6.381, 0.607], [7.154, 8.82, 11.777], [4.836, 10.607, 6.735], [0.689, 11.955, 9.464], [7.373, 11.297, 4.768], [0.221, 9.767, 11.365], [2.393, 5.467, 11.306], [1.881, 10.071, 6.751], [9.835, 6.506, 4.035], [5.653, 4.094, 0.033], [10.022, 11.999, 4.38], [5.962, 9.96, 9.311], [1.565, 11.1, 3.928], [11.415, 0.119, 1.47], [10.422, 3.845, 1.303], [11.491, 9.133, 4.337], [3.071, 9.217, 10.099], [6.331, 1.114, 10.521], [3.762, 3.875, 4.895], [3.929, 8.748, 4.235], [3.331, 2.857, 1.907], [6.164, 4.096, 8.797], [0.548, 7.392, 8.934], [0.531, 4.836, 6.05], [9.498, 1.686, 7.834], [4.77, 11.454, 3.539], [8.87, 4.489, 10.156], [5.123, 7.241, 9.675], [2.313, 11.171, 1.236], [10.241, 8.779, 1.644], [9.531, 2.83, 4.927], [5.611, 7.682, 6.643], [0.218, 2.142, 3.532], [3.312, 4.01, 8.43], [1.027, 1.801, 11.835], [11.462, 6.461, 11.533], [9.666, 5.473, 6.989], [3.616, 1.217, 7.196], [9.022, 1.595, 11.586], [0.112, 3.959, 8.99], [9.281, 10.788, 10.698], [2.307, 6.305, 3.931], [9.385, 7.899, 9.117], [0.897, 5.02, 1.875], [6.633, 1.425, 7.546], [2.763, 7.148, 6.643], [7.52, 4.543, 2.556], [6.592, 1.936, 4.358], [6.056, 1.406, 1.557], [0.586, 1.484, 6.648], [4.6, 7.792, 0.549], [8.127, 11.724, 2.148], [4.864, 10.671, 11.952]]}}, "run_times": ["melt and quench on the learned potential PET-MAD-S 1.6 (with VASP's single points, to correct its pressure), 6 runs (100 atoms): 4,330 to 23,404 s each on 4 vCPUs (AMD EPYC, Intel Xeon).", "r²SCAN+rVV10 relaxation in VASP, 6 runs (100 atoms): 646 to 5,078 s each on 16 vCPUs (AMD EPYC, Intel Xeon).", "r²SCAN response to a field in VASP, 4 runs (100 atoms): 3,561 to 5,313 s each on 16 vCPUs (AMD EPYC, Intel Xeon).", "r²SCAN+rVV10 force constants in VASP, 4 runs (100 atoms): 1,838 to 2,742 s each on 16 vCPUs (AMD EPYC, Intel Xeon).", "r²SCAN+rVV10 elastic constants in VASP, 6 runs (100 atoms): 2,102 to 5,603 s each on 16 vCPUs (AMD EPYC, Intel Xeon).", "HSE06 levels in VASP, 4 runs (100 atoms): 402 to 588 s each on 16 vCPUs (AMD EPYC).", "r²SCAN optical spectrum in VASP, 4 runs (100 atoms): 1,530 to 2,342 s each on 16 vCPUs (AMD EPYC, Intel Xeon).", "r²SCAN response to a field in VASP (again, by damped steps, as the Born charges had missed their sum rule) (100 atoms): 6,937 s on 16 vCPUs (AMD EPYC)."]}